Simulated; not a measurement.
{"formula": "Pd(SO4)2", "space_group": "C2/m", "property": "electric field gradients and quadrupole couplings", "method": {"name": "r²SCAN+rVV10", "program": "dft", "known_error": "In our tests on 74 crystals, 83 quadrupole couplings of various elements lay typically 10% from the measured ones, and within 25% four times in five, though small ones can be far off."}, "notes": ["The gradients are for atoms at rest. Vzz is the tensor's principal value of largest size. A coupling is the size of eQVzz/h, for the isotope's tabulated quadrupole moment Q (Stone, IAEA, INDC(NDS)-0833, 2021). A site's number counts its element's sites in the structure's order.", "The remaining notes are on the crystal's structure and ground state.", "In our tests on compounds of Rh, Ir, Pd, Pt or Au with oxygen or a halogen, the gap in r²SCAN+rVV10 was typically 30 to 50% narrower than HSE06's, which may itself be too wide."], "caution": "The crystal's structure or ground state is in some doubt; see the notes after the results.", "values": {"sites": {"Pd": {"Vzz_1e21_V_per_m2": null}, "S": {"Vzz_1e21_V_per_m2": -4.98, "asymmetry": 0.05, "isotope": "33S", "quadrupole_coupling_size_MHz": 8.36, "highest_NQR_line_MHz": 4.18}, "O1": {"Vzz_1e21_V_per_m2": 14.8, "asymmetry": 0.52, "Vzz_axis": "at 19° to its shortest bond (to S)", "isotope": "17O", "quadrupole_coupling_size_MHz": 9.19, "highest_NQR_line_MHz": 2.63}, "O2": {"Vzz_1e21_V_per_m2": 10.8, "asymmetry": 0.11, "Vzz_axis": "towards a neighbouring S", "isotope": "17O", "quadrupole_coupling_size_MHz": 6.7, "highest_NQR_line_MHz": 2.01}, "O3": {"Vzz_1e21_V_per_m2": -14.8, "asymmetry": 0.66, "Vzz_axis": "at 90° to its shortest bond (to S)", "isotope": "17O", "quadrupole_coupling_size_MHz": 9.17, "highest_NQR_line_MHz": 2.57}}}, "structure": {"cell": {"a": 9.518, "b": 6.59, "c": 4.55, "beta": 100.8}, "sites": [["Pd", "2a", 0, 0, 0], ["S", "4i", 0.1966, 0, 0.6576], ["O", "4i", 0.1748, 0, 0.321], ["O", "4i", 0.3467, 0, 0.7636], ["O", "8j", 0.115, 0.1754, 0.7654]], "relaxed_in": "r²SCAN+rVV10", "starting_structure": "a calculated one from the Alexandria database"}, "ground_state": {"method": "r²SCAN+rVV10", "program": "dft", "energy_above_hull_meV_per_atom": 0, "magnetic_order": "none"}, "notes_on_the_results": {"notes": ["In 10²¹ V/m², Vzz comes out as +5.69 (asymmetry 0.48) at Pd. That isn't given as a value, since it's what is left of large parts that cancel, on which our codes have disagreed.", "By Löwdin's projections, O1's p orbital along the axis of Vzz holds 1.40 electrons, and the two across it 1.75 each on average; O2's p orbital along the axis of Vzz holds 1.45 electrons, and the two across it 1.69 each on average; O3's p orbital along the axis of Vzz holds 1.83 electrons, and the two across it 1.50 each on average. These counts move charge from anions to cations, so they compare only between sites with like neighbours, and to about 0.03 electron. In our tests such counts followed large changes of a gradient, but not always those of about 10%.", "The remaining notes are on the crystal's structure and ground state.", "The crystal's relaxation moved far from the starting structure.", "Learned potentials relaxed some other structures of this formula and put them higher, and DFT didn't calculate them, so one may still be lower."]}, "run_times": {"this_property": ["r²SCAN+rVV10 single point with electric field gradients (11 atoms, 288 k-points): 5 s on 16 vCPUs (AMD EPYC).", "r²SCAN+rVV10 single point (11 atoms, 288 k-points): 7 s on 16 vCPUs (AMD EPYC).", "Together these used 3.2 vCPU-minutes."]}}